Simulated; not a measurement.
{"material": "Hg₀.₁₂₅Mg₀.₈₇₅S₀.₅₆₂₅Te₀.₄₃₇₅/InAs on InAs(110)", "family": "junctions between semiconductors of different families", "design": {"substrate": "InAs", "face": "110", "first": "Hg0.125Mg0.875S0.5625Te0.4375", "second": "InAs"}, "junction": "Hg₀.₁₂₅Mg₀.₈₇₅S₀.₅₆₂₅Te₀.₄₃₇₅/InAs on InAs(110)", "substrate": "InAs", "face": "110", "method": "VASP. Each layer is strained to the substrate's lattice and relaxed in r²SCAN+rVV10. Its band edges are HSE06's, plus the shift that spin–orbit coupling gives the valence edge in r²SCAN. A superlattice of the two, relaxed in r²SCAN, lines them up. An alloy's conduction edge is the centre of its lowest unfolded valley. Its valence edge comes from the centre of its cell's three top levels, split again by the standard three-band formula, with its parents' calculated splitting under this strain and the cell's own strength of spin–orbit coupling.", "check_against_measurements": {"summary": "Against 14 measured junctions between families, the barrier for holes missed by 0.38 eV on average and by up to 0.75. Ten have germanium or its tin alloy as one side, six of them from one laboratory, and all ten steps came out too large in size. Only two join a III–V to a II–VI, and both came out about 0.2 eV too small. The other two, with silicon and copper chloride, came out 0.6 eV too small, and silicon-rich layers were left out of these rules after that was seen. Ten were measured on (001), where the offset depends on the interface's make-up, and all were calculated on (110). Barriers for electrons missed by 0.34 on average, their changes were no better than predicting none, and the gaps weren't scored.", "properties": {"barrier for holes": {"bar": "missed, with values 0.38 eV off on average against a bar of 0.34, though its error in a change is 0.17 where predicting no change has 0.49", "least_change_taken_as_resolved": "0.65 eV"}}, "failed": {"barrier for electrons": "an error in a change of 0.34 eV, against a bar of 0.17 and 0.33 for predicting no change"}}, "limits": "The atoms are at rest and the interfaces abrupt. Each layer is taken as coherent and uniform, whether or not it could be grown so. This method's gaps are mostly too small, by up to about 0.3 eV in cubic III–V compounds, 0.5 in cubic II–VI ones and 0.9 in ZnO, so it can close a narrow gap that is really open. Real interfaces between families mix and dope each other, which is left out. Against the centre of the top levels in cells of 256 atoms, in r²SCAN without spin–orbit coupling, an alloy's valence edge was mostly within 0.04 eV, but up to 0.12 too low in alloys of very unlike anions, whose highest, partly localised level lay up to 0.18 above it. The small cell also mixes the valleys, so the conduction edge can lie 0.3 eV above the cell's lowest level, and is then uncertain by about 0.1.", "definition": "A barrier is the step in energy that a carrier meets in passing from the first layer into the second, as the mean of the superlattice's two interfaces. For electrons it is the second layer's conduction edge less the first's, and for holes the first layer's valence edge less the second's.", "barriers_eV": {"HSE06": {"electrons": -0.974, "holes": -0.884}, "HSE06 with spin–orbit coupling": {"electrons": -0.974, "holes": -0.883}}, "alignment_as_calculated": "of type I, with both carriers in the second layer", "first_layer": {"material": "Hg0.125Mg0.875S0.5625Te0.4375", "cell": "one special quasirandom structure of 32 atoms", "unstrained_a_by_Vegards_law_A": 6.022, "mean_strain_in_plane_percent": 1.06, "strain_along_growth_axis_percent": -0.98, "mean_tensile_stress_in_plane_GPa": 1.2, "mean_bond_lengths_A": {"Hg–S": 2.635, "Hg–Te": 2.787, "Mg–S": 2.493, "Mg–Te": 2.772}, "band_gap_eV": {"HSE06": 2.265, "HSE06 with spin–orbit coupling": 2.156}, "HSE06_valleys_above_conduction_edge_eV": {"Γ": [0.0], "X": [1.15, 1.1, 1.03], "Δ": [1.3, 1.27, 1.17], "L": [1.64, 1.7, 1.72, 1.68]}, "splitting_of_top_two_valence_bands_from_its_parents_under_this_strain_eV": 0.069, "small_cells_own_highest_level_above_the_valence_edge_eV": 0.071, "structure_before_relaxing": {"cell_A": [[8.607, 0.0, 0.0], [0.0, 12.172, 0.0], [0.0, 0.0, 8.463]], "symbols": ["Hg", "S", "Mg", "S", "Mg", "Te", "Mg", "Te", "Mg", "S", "Mg", "Te", "Mg", "Te", "Mg", "Te", "Mg", "S", "Mg", "S", "Mg", "S", "Hg", "S", "Mg", "S", "Mg", "S", "Mg", "Te", "Mg", "Te"], "positions_A": [[0.0, 0.0, 1.058], [0.0, 1.522, 3.173], [2.152, 3.043, 3.173], [2.152, 4.564, 1.058], [0.0, 0.0, 5.289], [0.0, 1.522, 7.405], [2.152, 3.043, 7.405], [2.152, 4.564, 5.289], [0.0, 6.086, 1.058], [0.0, 7.608, 3.173], [2.152, 9.129, 3.173], [2.152, 10.65, 1.058], [0.0, 6.086, 5.289], [0.0, 7.608, 7.405], [2.152, 9.129, 7.405], [2.152, 10.65, 5.289], [4.303, 0.0, 1.058], [4.303, 1.522, 3.173], [6.455, 3.043, 3.173], [6.455, 4.564, 1.058], [4.303, 0.0, 5.289], [4.303, 1.522, 7.405], [6.455, 3.043, 7.405], [6.455, 4.564, 5.289], [4.303, 6.086, 1.058], [4.303, 7.608, 3.173], [6.455, 9.129, 3.173], [6.455, 10.65, 1.058], [4.303, 6.086, 5.289], [4.303, 7.608, 7.405], [6.455, 9.129, 7.405], [6.455, 10.65, 5.289]]}, "structure_after_relaxing": {"cell_A": [[8.607, 0.0, 0.0], [0.0, 12.172, 0.0], [0.0, 0.0, 8.433]], "symbols": ["Hg", "S", "Mg", "S", "Mg", "Te", "Mg", "Te", "Mg", "S", "Mg", "Te", "Mg", "Te", "Mg", "Te", "Mg", "S", "Mg", "S", "Mg", "S", "Hg", "S", "Mg", "S", "Mg", "S", "Mg", "Te", "Mg", "Te"], "positions_A": [[-0.106, -0.081, 1.163], [-0.053, 1.718, 3.118], [2.162, 2.885, 3.004], [2.181, 4.531, 1.165], [-0.007, 0.177, 4.995], [0.023, 1.626, 7.373], [2.361, 3.135, 7.581], [2.162, 4.553, 5.207], [-0.002, 5.835, 1.248], [-0.068, 7.507, 3.103], [2.142, 8.745, 3.179], [2.269, 10.652, 1.158], [-0.213, 6.027, 5.088], [-0.09, 7.486, 7.445], [2.129, 9.092, 7.353], [2.191, 10.715, 5.162], [4.509, 0.179, 1.097], [4.348, 1.638, 3.116], [6.429, 3.026, 3.155], [6.427, 4.578, 1.229], [4.308, 0.355, 5.271], [4.302, 1.604, 7.46], [6.383, 3.26, 7.394], [6.404, 4.57, 5.107], [4.303, 5.865, 1.272], [4.341, 7.525, 3.101], [6.425, 8.939, 2.972], [6.332, 10.661, 1.165], [4.476, 6.086, 5.075], [4.362, 7.493, 7.449], [6.444, 9.322, 7.559], [6.407, 10.704, 5.166]]}}, "second_layer": {"material": "InAs", "cell": "four atoms", "unstrained_a_by_Vegards_law_A": 6.086, "mean_strain_in_plane_percent": 0.0, "strain_along_growth_axis_percent": -0.0, "mean_tensile_stress_in_plane_GPa": -0.0, "mean_bond_lengths_A": {"In–As": 2.635}, "band_gap_eV": {"HSE06": 0.407, "HSE06 with spin–orbit coupling": 0.3}, "HSE06_valleys_above_conduction_edge_eV": {"Γ": [-0.0], "L": [1.19, 1.19, 1.19, 1.19], "X": [1.74, 1.74, 1.74], "Δ": [1.8, 1.8, 1.8]}, "r2SCAN_splitting_of_top_two_valence_bands_eV": 0.0, "structure_before_relaxing": {"cell_A": [[4.303, 0.0, 0.0], [0.0, 6.086, 0.0], [0.0, 0.0, 4.303]], "symbols": ["In", "As", "In", "As"], "positions_A": [[0.0, 0.0, 1.076], [0.0, 1.522, 3.228], [2.152, 3.043, 3.228], [2.152, 4.564, 1.076]]}, "structure_after_relaxing": {"cell_A": [[4.303, 0.0, 0.0], [0.0, 6.086, 0.0], [0.0, 0.0, 4.303]], "symbols": ["In", "As", "In", "As"], "positions_A": [[0.0, 0.0, 1.076], [0.0, 1.522, 3.228], [2.152, 3.043, 3.228], [2.152, 4.564, 1.076]]}}, "superlattice_before_relaxing": {"cell_A": [[8.607, 0.0, 0.0], [0.0, 12.172, 0.0], [0.0, 0.0, 34.08]], "symbols": ["Hg", "S", "Mg", "S", "Mg", "Te", "Mg", "Te", "Mg", "S", "Mg", "Te", "Mg", "Te", "Mg", "Te", "Mg", "S", "Mg", "S", "Mg", "S", "Hg", "S", "Mg", "S", "Mg", "S", "Mg", "Te", "Mg", "Te", "Hg", "S", "Mg", "S", "Mg", "Te", "Mg", "Te", "Mg", "S", "Mg", "Te", "Mg", "Te", "Mg", "Te", "Mg", "S", "Mg", "S", "Mg", "S", "Hg", "S", "Mg", "S", "Mg", "S", "Mg", "Te", "Mg", "Te", "In", "As", "In", "As", "In", "As", "In", "As", "In", "As", "In", "As", "In", "As", "In", "As", "In", "As", "In", "As", "In", "As", "In", "As", "In", "As", "In", "As", "In", "As", "In", "As", "In", "As", "In", "As", "In", "As", "In", "As", "In", "As", "In", "As", "In", "As", "In", "As", "In", "As", "In", "As", "In", "As", "In", "As", "In", "As", "In", "As", "In", "As", "In", "As"], "positions_A": [[8.501, 12.091, 1.163], [8.554, 1.718, 3.118], [2.162, 2.885, 3.004], [2.181, 4.531, 1.165], [8.6, 0.177, 4.995], [0.023, 1.626, 7.373], [2.361, 3.135, 7.581], [2.162, 4.553, 5.207], [8.605, 5.835, 1.248], [8.539, 7.507, 3.103], [2.142, 8.745, 3.179], [2.269, 10.652, 1.158], [8.393, 6.027, 5.088], [8.516, 7.486, 7.445], [2.129, 9.092, 7.353], [2.191, 10.715, 5.162], [4.509, 0.179, 1.097], [4.348, 1.638, 3.116], [6.429, 3.026, 3.155], [6.427, 4.578, 1.229], [4.308, 0.355, 5.271], [4.302, 1.604, 7.46], [6.383, 3.26, 7.394], [6.404, 4.57, 5.107], [4.303, 5.865, 1.272], [4.341, 7.525, 3.101], [6.425, 8.939, 2.972], [6.332, 10.661, 1.165], [4.476, 6.086, 5.075], [4.362, 7.493, 7.449], [6.444, 9.322, 7.559], [6.407, 10.704, 5.166], [8.501, 12.091, 9.596], [8.554, 1.718, 11.551], [2.162, 2.885, 11.438], [2.181, 4.531, 9.598], [8.6, 0.177, 13.428], [0.023, 1.626, 15.806], [2.361, 3.135, 16.014], [2.162, 4.553, 13.64], [8.605, 5.835, 9.681], [8.539, 7.507, 11.537], [2.142, 8.745, 11.612], [2.269, 10.652, 9.591], [8.393, 6.027, 13.522], [8.516, 7.486, 15.878], [2.129, 9.092, 15.786], [2.191, 10.715, 13.595], [4.509, 0.179, 9.531], [4.348, 1.638, 11.549], [6.429, 3.026, 11.589], [6.427, 4.578, 9.662], [4.308, 0.355, 13.704], [4.302, 1.604, 15.893], [6.383, 3.26, 15.827], [6.404, 4.57, 13.54], [4.303, 5.865, 9.705], [4.341, 7.525, 11.534], [6.425, 8.939, 11.405], [6.332, 10.661, 9.598], [4.476, 6.086, 13.509], [4.362, 7.493, 15.882], [6.444, 9.322, 15.992], [6.407, 10.704, 13.599], [8.607, 0.0, 17.942], [8.607, 1.522, 20.094], [2.152, 3.043, 20.094], [2.152, 4.564, 17.942], [8.607, 0.0, 22.246], [8.607, 1.522, 24.397], [2.152, 3.043, 24.397], [2.152, 4.564, 22.246], [8.607, 0.0, 26.549], [8.607, 1.522, 28.701], [2.152, 3.043, 28.701], [2.152, 4.564, 26.549], [8.607, 0.0, 30.852], [8.607, 1.522, 33.004], [2.152, 3.043, 33.004], [2.152, 4.564, 30.852], [8.607, 6.086, 17.942], [8.607, 7.608, 20.094], [2.152, 9.129, 20.094], [2.152, 10.65, 17.942], [8.607, 6.086, 22.246], [8.607, 7.608, 24.397], [2.152, 9.129, 24.397], [2.152, 10.65, 22.246], [8.607, 6.086, 26.549], [8.607, 7.608, 28.701], [2.152, 9.129, 28.701], [2.152, 10.65, 26.549], [8.607, 6.086, 30.852], [8.607, 7.608, 33.004], [2.152, 9.129, 33.004], [2.152, 10.65, 30.852], [4.303, 0.0, 17.942], [4.303, 1.522, 20.094], [6.455, 3.043, 20.094], [6.455, 4.564, 17.942], [4.303, 0.0, 22.246], [4.303, 1.522, 24.397], [6.455, 3.043, 24.397], [6.455, 4.564, 22.246], [4.303, 0.0, 26.549], [4.303, 1.522, 28.701], [6.455, 3.043, 28.701], [6.455, 4.564, 26.549], [4.303, 0.0, 30.852], [4.303, 1.522, 33.004], [6.455, 3.043, 33.004], [6.455, 4.564, 30.852], [4.303, 6.086, 17.942], [4.303, 7.608, 20.094], [6.455, 9.129, 20.094], [6.455, 10.65, 17.942], [4.303, 6.086, 22.246], [4.303, 7.608, 24.397], [6.455, 9.129, 24.397], [6.455, 10.65, 22.246], [4.303, 6.086, 26.549], [4.303, 7.608, 28.701], [6.455, 9.129, 28.701], [6.455, 10.65, 26.549], [4.303, 6.086, 30.852], [4.303, 7.608, 33.004], [6.455, 9.129, 33.004], [6.455, 10.65, 30.852]]}, "superlattice_after_relaxing": {"cell_A": [[8.607, 0.0, 0.0], [0.0, 12.172, 0.0], [0.0, 0.0, 34.08]], "symbols": ["Hg", "S", "Mg", "S", "Mg", "Te", "Mg", "Te", "Mg", "S", "Mg", "Te", "Mg", "Te", "Mg", "Te", "Mg", "S", "Mg", "S", "Mg", "S", "Hg", "S", "Mg", "S", "Mg", "S", "Mg", "Te", "Mg", "Te", "Hg", "S", "Mg", "S", "Mg", "Te", "Mg", "Te", "Mg", "S", "Mg", "Te", "Mg", "Te", "Mg", "Te", "Mg", "S", "Mg", "S", "Mg", "S", "Hg", "S", "Mg", "S", "Mg", "S", "Mg", "Te", "Mg", "Te", "In", "As", "In", "As", "In", "As", "In", "As", "In", "As", "In", "As", "In", "As", "In", "As", "In", "As", "In", "As", "In", "As", "In", "As", "In", "As", "In", "As", "In", "As", "In", "As", "In", "As", "In", "As", "In", "As", "In", "As", "In", "As", "In", "As", "In", "As", "In", "As", "In", "As", "In", "As", "In", "As", "In", "As", "In", "As", "In", "As", "In", "As", "In", "As"], "positions_A": [[8.487, 12.177, 0.908], [8.556, 1.674, 3.044], [2.158, 2.816, 2.909], [2.149, 4.53, 1.089], [8.588, 0.116, 4.897], [0.059, 1.545, 7.291], [2.391, 3.074, 7.505], [2.173, 4.476, 5.122], [8.594, 5.889, 1.125], [8.539, 7.43, 3.074], [2.141, 8.635, 3.163], [2.198, 10.57, 1.164], [8.409, 5.945, 5.04], [8.527, 7.434, 7.37], [2.143, 9.03, 7.292], [2.192, 10.662, 5.099], [4.528, -0.036, 1.269], [4.36, 1.596, 3.128], [6.451, 2.991, 3.085], [6.439, 4.545, 1.117], [4.305, 0.316, 5.256], [4.321, 1.545, 7.422], [6.428, 3.184, 7.337], [6.422, 4.503, 5.042], [4.296, 5.895, 1.116], [4.352, 7.445, 3.041], [6.443, 8.854, 2.943], [6.405, 10.517, 1.101], [4.487, 5.99, 5.008], [4.366, 7.424, 7.363], [6.442, 9.251, 7.463], [6.393, 10.656, 5.086], [8.523, 12.005, 9.517], [8.565, 1.646, 11.474], [2.17, 2.799, 11.33], [2.19, 4.469, 9.511], [8.6, 0.101, 13.347], [0.019, 1.535, 15.735], [2.384, 2.985, 15.869], [2.182, 4.464, 13.537], [8.618, 5.774, 9.594], [8.555, 7.427, 11.461], [2.159, 8.652, 11.58], [2.291, 10.563, 9.55], [8.417, 5.92, 13.419], [8.582, 7.526, 15.703], [2.136, 9.233, 15.871], [2.195, 10.649, 13.539], [4.524, 0.106, 9.468], [4.367, 1.583, 11.458], [6.452, 2.973, 11.505], [6.438, 4.528, 9.584], [4.318, 0.272, 13.581], [4.323, 1.498, 15.76], [6.399, 3.289, 15.889], [6.437, 4.481, 13.469], [4.307, 5.812, 9.623], [4.357, 7.437, 11.479], [6.435, 8.855, 11.301], [6.342, 10.582, 9.498], [4.502, 5.963, 13.435], [4.319, 7.547, 15.738], [6.462, 9.277, 15.838], [6.413, 10.635, 13.448], [8.593, -0.006, 18.116], [8.612, 1.605, 20.187], [2.15, 3.142, 20.172], [2.165, 4.522, 17.957], [8.593, 0.077, 22.329], [8.595, 1.608, 24.47], [2.146, 3.119, 24.474], [2.139, 4.652, 22.329], [8.596, 0.074, 26.608], [8.601, 1.578, 28.766], [2.145, 3.104, 28.788], [2.145, 4.631, 26.637], [8.594, 0.066, 30.924], [8.568, 1.657, 33.026], [2.196, 3.065, 33.029], [2.145, 4.647, 30.93], [8.643, 6.034, 18.103], [8.608, 7.709, 20.138], [2.149, 9.262, 20.134], [2.159, 10.721, 17.956], [8.596, 6.185, 22.3], [8.596, 7.676, 24.474], [2.144, 9.193, 24.457], [2.137, 10.728, 22.321], [8.597, 6.155, 26.631], [8.601, 7.684, 28.782], [2.141, 9.222, 28.743], [2.143, 10.732, 26.593], [8.587, 6.178, 30.952], [8.581, 7.553, 33.177], [2.144, 9.008, 32.901], [2.148, 10.721, 30.909], [4.3, 0.075, 17.961], [4.282, 1.592, 20.125], [6.441, 3.081, 20.168], [6.411, 4.649, 18.06], [4.299, 0.064, 22.287], [4.3, 1.596, 24.449], [6.445, 3.132, 24.459], [6.45, 4.646, 22.299], [4.297, 0.08, 26.616], [4.29, 1.569, 28.799], [6.442, 3.089, 28.77], [6.445, 4.631, 26.63], [4.295, 0.099, 31.003], [4.311, 1.518, 33.235], [6.377, 3.112, 33.016], [6.438, 4.649, 30.896], [4.232, 6.095, 18.164], [4.285, 7.722, 20.206], [6.441, 9.237, 20.117], [6.43, 10.721, 17.953], [4.296, 6.165, 22.332], [4.299, 7.678, 24.484], [6.447, 9.204, 24.474], [6.451, 10.712, 22.312], [4.296, 6.156, 26.634], [4.29, 7.694, 28.77], [6.447, 9.21, 28.79], [6.446, 10.725, 26.629], [4.299, 6.182, 30.923], [4.302, 7.535, 33.155], [6.432, 9.075, 33.024], [6.438, 10.719, 30.967]]}, "run_times": ["r²SCAN+rVV10 relaxation of a strained layer in VASP, 2 runs (4 to 32 atoms): 54 to 2,667 s each on 16 vCPUs (AMD EPYC).", "r²SCAN and HSE06 levels of a strained layer in VASP, 2 runs (4 to 32 atoms): 94 to 1,201 s each on 16 vCPUs (AMD EPYC).", "r²SCAN levels of a strained layer, without and with spin–orbit coupling, in VASP, 2 runs (4 to 32 atoms): 46 to 791 s each on 16 vCPUs (AMD EPYC).", "r²SCAN relaxation of the superlattice in VASP (128 atoms): 3,463 s on 60 vCPUs (AMD EPYC)."]}